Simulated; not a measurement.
{"formula": "SnSeS", "space_group": "P3m1", "property": "point defect", "of": {"defect": "Ni on Sn's site"}, "method": {"name": "HSE06 supercell at one k-point, with the atoms held where r²SCAN+rVV10 left them after a search in PBEsol, and corrected for its size", "program": "VASP 6.6.1, with our DFT code for the band gap and the permittivities, and pydefect 0.10.1 for the correction", "known_error": "Twelve levels of V to Ni in five semiconductors, none an oxide or halide, lay 0.2 eV too near the valence band on average and up to 0.75."}, "notes": ["Charges from +2 to −4 were calculated, in a supercell of 54 atoms whose images lie 11.2 Å apart. There, at one mean-value k-point, away from Γ, VASP relaxed 29 defect structures with PBEsol, and then, with r²SCAN+rVV10, the best at each charge that the defect held. A relaxation stops, often at its first step in the second functional, once it is predicted to gain under 4 meV more in the first or 8 meV in the second, and that gain is counted. One that runs out of steps may have up to 50 meV left. The size correction (after Kumagai and Oba) uses a static permittivity of 6.7 to 19.0 by axis.", "Where Ni has a partly filled d or f shell, its levels are less sure, since its structures and spins come from semilocal functionals, and a hybrid too can misplace such a shell.", "Only the nearest neighbours are listed, so longer bonds may be left out.", "The remaining notes are on the crystal's structure and ground state.", "The gap in r²SCAN+rVV10 is typically 20 to 30% too narrow, by our tests.", "With spin–orbit coupling a gap in r²SCAN+rVV10 is usually too narrow, so it needn't be nearer the real one than the gap without."], "values": {"host_band_gap_eV": 1.62, "stable_charges": [2, 0, -1], "transition_levels": [{"charges": "+2/0", "above_valence_band_eV": 0.32, "below_conduction_band_eV": 1.3}, {"charges": "0/-1", "above_valence_band_eV": 1.07, "below_conduction_band_eV": 0.56}]}, "structure": {"cell": {"a": 3.744, "c": 6.097}, "sites": [["Sn", "1a", 0, 0, 0], ["Se", "1b", "1/3", "2/3", 0.2611], ["S", "1c", "2/3", "1/3", 0.7624]], "relaxed_in": "r²SCAN+rVV10", "starting_structure": "a calculated one from the Materials Project"}, "ground_state": {"method": "r²SCAN+rVV10", "program": "our DFT code", "energy_above_hull_meV_per_atom": 14, "magnetic_order": "none"}, "notes_on_the_results": {"notes": ["VASP then ran HSE06 on four of the defect's structures and on the perfect cell, with the atoms held. Those are the states that were stable in r²SCAN or might become so, with any other spin that lay lowest in PBEsol but that neither of the two could hold, and the hybrid hasn't tested any other charge. The valence-band top is the perfect cell's highest level, moved by r²SCAN's step from its k-point to the true top, and the gap of 1.6 eV is HSE06's by our DFT code. These values leave out spin–orbit coupling, which narrows the ground state's gap by 0.12 eV.", "As the Fermi level rises through the gap, the defect's charge goes from +2 to 0, then −1. (+2/0) lies 0.32 eV above the valence-band top and 1.30 eV below the conduction-band bottom. It takes more than one electron at once (negative U), and there the charge +1 lies 0.31 eV higher. (0/−1) lies 1.07 eV above the valence-band top and 0.56 eV below the conduction-band bottom.", "Counting from the valence-band top, the study from r²SCAN+rVV10's energies, in the same gap, has (+2/0) at 0.19 eV; (0/−1) at 1.26 eV.", "At a charge of −1, with one unpaired electron and 78% of the atoms' spin on one Ni, it has 3 S at 2.34 to 2.48 Å and 3 Se at 2.42 to 2.56 Å, where Sn had 3 S at 2.60 Å and 3 Se at 2.68 Å. At a charge of 0, it has 3 S at 2.35 to 2.38 Å and 3 Se at 2.44 Å, where Sn had 3 S at 2.60 Å and 3 Se at 2.68 Å. At a charge of +2, it has 3 S at 2.27 to 2.37 Å and 3 Se at 2.40 to 2.49 Å, where Sn had 3 S at 2.60 Å and 3 Se at 2.68 Å, and 2 S atoms have moved 0.8 to 0.9 Å off their sites, and two S have formed a bond of 2.01 Å.", "The remaining notes are on the crystal's structure and ground state.", "Another structure of this formula, one from OQMD in space group Pmn2_1, lies 9 meV per atom below the crystal."]}, "run_times": {"this_property": ["Our DFT code, r²SCAN single point, 2 runs (3 atoms): 6 s (144 k-points) and 11 s (600 k-points) on 4 vCPUs (AMD EPYC).", "Our DFT code, r²SCAN single point with band energies, 3 runs (3 atoms, 144 k-points): from 6 s (bands at 35 k-points) to 8 s (bands at 127 k-points) on 4 vCPUs (AMD EPYC), summing to 20 s.", "Our DFT code, HSE06 single point with band energies (3 atoms, 243 k-points, bands at 5 k-points): 41 s on 16 vCPUs (Intel Xeon).", "Our DFT code, r²SCAN single point with band energies (3 atoms, 288 k-points, bands at 4 k-points): 4 s on 4 vCPUs (Intel Xeon).", "Our DFT code, r²SCAN DFPT Γ-point phonons, permittivity and Born charges with their ground state (3 atoms, 243 k-points, further k-points of its own for the field's response): 44 s on 4 vCPUs (Intel Xeon).", "pydefect, finite-size charge corrections, 32 runs: 2 to 3 s each on 4 vCPUs, summing to 75 s.", "Its runs, timed or not, include those on the perfect crystal, and the semilocal search for the defect's structures."]}}